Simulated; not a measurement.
{"formula": "LaYO2I2", "space_group": "P4mm", "property": "refractive index and optical absorption", "method": {"name": "r²SCAN+rVV10 by independent particles, moved to HSE06's gap, without excitons, local fields, phonons or spin–orbit coupling", "program": "dft", "known_error": "In our tests on 54 crystals with direct gaps over 1.2 eV, it missed the refractive index measured below the gap by 3% on average, while Abbe numbers were about a quarter too high, and absorption near the edge was often only half the measured."}, "notes": ["Local fields would lower the index and the absorption most for light polarised perpendicular to its layers. In our tests on four layered semiconductors, that index less the one within the layers was 0.2 to 0.6 too high, so a large birefringence may be half the real one, and a small one many times too small or of the wrong sign. If p, d or f levels of I form a band edge, spin–orbit coupling mixes them, which can brighten a weak or forbidden transition, though not one that parity forbids, and can shrink the spread between polarisations. r²SCAN+rVV10 misplaces the f levels of La, so the transitions from or to them are unreliable.", "The remaining notes are on the crystal's structure and ground state.", "The gap in r²SCAN+rVV10 is typically 20 to 30% too narrow, by our tests.", "With spin–orbit coupling a gap in r²SCAN+rVV10 is usually too narrow, so it needn't be nearer the real one than the gap without."], "caution": "Some of these results are doubtful; see the notes after them.", "values": {"refractive_index_at_long_wavelengths": 2.1, "electronic_permittivity": 4.42, "refractive_index_at_589_nm": 2.16, "refractive_index_at_589_nm_by_polarisation": {"across c": 2.2, "along c": 2.09}, "birefringence_at_long_wavelengths": 0.094, "birefringence_at_589_nm": 0.104, "abbe_number": 27, "onset_of_direct_absorption_at_1_per_μm_eV": 4.78, "onset_above_band_gap_eV": 0.37, "onset_of_direct_absorption_at_10_per_μm_eV": 5.33, "direct_absorption_at_589_nm_per_μm": 0, "efficiency_of_an_ideal_solar_cell_0.5_μm_thick_by_direct_absorption_percent": 0.0}, "structure": {"cell": {"a": 4.031, "c": 9.222}, "sites": [["La", "1a", 0, 0, 0], ["Y", "1b", 0.5, 0.5, 0.2473], ["O", "2c", 0.5, 0, 0.1345], ["I", "1a", 0, 0, 0.451], ["I", "1b", 0.5, 0.5, 0.7926]], "relaxed_in": "r²SCAN+rVV10", "starting_structure": "a calculated one from the Open Quantum Materials Database"}, "ground_state": {"method": "r²SCAN+rVV10", "program": "dft", "energy_above_hull_meV_per_atom": 21, "magnetic_order": "none"}, "notes_on_the_results": {"notes": ["Every transition is moved up by 0.85 eV, which makes the least direct gap 4.61 eV, as in HSE06. The band gap in HSE06 is 4.41 eV, and without phonons nothing is absorbed between the two.", "The transition across r²SCAN+rVV10's least direct gap, at Γ, is weak: its Kane energy 2|p|²/m is 0.36 eV, as a mean over polarisations (0.53 across c and 0.00 along c). That is summed over the 2 transitions within about 0.03 eV of the lowest. The first transition at that point whose mean Kane energy is 1 eV or more lies 0.28 eV higher.", "Some polarisation reaches 1 per μm at 4.73 eV, and at 5.16 eV all of them do, a spread of 0.43 eV. By axis, it is first reached at 4.73 eV across c and 5.16 eV along c.", "Up to 12 eV, the mean ε₂, smoothed by 0.1 eV, has peaks of 6.7 at 6.2 eV, 7.9 at 7.6 eV and 5.8 at 10.5 eV.", "Spin–orbit coupling, which is left out, narrows the least direct gap by 0.36 eV, and may move the onsets by as much.", "The onsets share the error of HSE06's gap. In our tests on crystals other than halides to which it gave 4 to 6 eV, HSE06 missed 14 measured band gaps by 0.4 eV on average, nearly always too narrow, and 28 edges of absorption by as much, either way."]}, "run_times": {"this_property": ["HSE06 single point with band energies (6 atoms, 36 k-points, bands at 6 k-points): 9 s on 16 vCPUs (Intel Xeon).", "r²SCAN+rVV10 single point with independent-particle optics (6 atoms, 100 k-points, 50-point k-mesh for the optics, 79 bands, k·p interpolation between the k-points): 57 s on 4 vCPUs (Intel Xeon).", "r²SCAN+rVV10 single point with independent-particle optics (6 atoms, 100 k-points, 1 k-point for the optics, 32 empty bands): 15 s on 4 vCPUs (Intel Xeon).", "Together these used 7.2 vCPU-minutes."]}}